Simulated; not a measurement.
{"formula": "Ti2Fe3Ge", "space_group": "P6_3/mmc", "property": "relaxed structure and formation energy", "method": {"name": "r²SCAN", "program": "dft", "known_error": "On magnetic metals in our tests, it missed measured formation enthalpies by 0.08 eV per atom and volumes by 2% on average. Its competing phases and elements may have used any of our builds. Put on one zero, their energies agreed within 0.13 meV per atom in nine of ten, but about one magnetic run in fifty ended in another state."}, "notes": ["A learned potential took the relaxation's first steps, and DFT finished it. No distortion of lower symmetry was looked for, except any that an order of spins or orbitals brings, so the crystal may be unstable against one.", "The hull is built from a list of measured and predicted phases of these elements, in the same method. Most of those were relaxed by a learned potential and then loosely by DFT, which in a few left the potential's cell as it was.", "In our tests the cohesive energies of 22 transition metals missed by 0.4 eV per atom on average, and a compound carries its elements' errors in proportion.", "The states at the Fermi level are averaged over about 0.1 eV.", "The formation energy is relative to ω-Ti (lower in r²SCAN than its usual form), ferromagnetic bcc Fe and diamond Ge.", "Our list of phases has no other structure of this formula, so none was compared.", "r²SCAN puts the magnetic metals Cr, Fe and Co too low in energy beside many of their compounds, so one that has been made can seem unstable, most of all where that element is among its competing phases. In our tests, the formation energies of CoSb, Co₂P, Zr₂Co, HfCo₂, FeGe, FeSi and Cr₃Si lay about 0.1 to 0.2 eV per atom above measured ones, but those of Pt's alloys with Cr or Fe (CrPt₃, FePt, FePt₃ and Fe₃Pt) lay about as far below.", "r²SCAN can give a metal moments that are too large, or that the real one lacks, and can choose the wrong order."], "values": {"formation_energy_eV_per_atom": -0.383, "energy_above_hull_meV_per_atom": 0, "cohesive_energy_eV_per_atom": 4.92, "band_gap_eV": 0.0, "states_at_fermi_level_per_eV_per_atom": 0.38, "unenhanced_sommerfeld_coefficient_mJ_per_K2_per_mol_of_atoms": 0.89, "density_g_per_cm3": 6.93, "volume_Å3_per_atom": 13.41, "magnetic_order": "ferrimagnetic", "kind_of_order_is_decided_in_this_method": true, "net_moment_μB_per_formula_unit": 4.14, "dimensions_of_bonding": 3, "is_polar": false, "nearest_neighbours_Å": {"Fe–Fe": 2.34, "Fe–Ge": 2.46, "Ti–Fe": 2.83}, "neighbours": {"Ti": "9 Fe (6 at 2.83 and 3 at 2.85 Å), 3 Ge at 2.83 Å and 4 Ti (1 at 2.96 and 3 at 2.97 Å)", "Fe": "4 Fe (2 at 2.34 and 2 at 2.49 Å), 2 Ge at 2.46 Å and 6 Ti (4 at 2.83 and 2 at 2.85 Å) [icosahedron]", "Ge": "6 Fe at 2.46 Å and 6 Ti at 2.83 Å [icosahedron]"}, "shortest_distances_of_other_pairs_Å": {"Ge–Ge": 3.99}, "lowest_mixture_of_other_formulas": [{"formula": "Ti5Ge3", "space_group": "P6_3/mcm", "share_of_atoms": 0.444, "formation_energy_eV_per_atom": -0.75, "structure_is_from": "the Materials Project"}, {"formula": "Fe", "share_of_atoms": 0.389}, {"formula": "TiFe2", "space_group": "Fd-3m", "share_of_atoms": 0.167, "formation_energy_eV_per_atom": -0.218, "structure_is_by_analogy": true}], "energy_above_that_mixture_meV_per_atom": -14}, "structure": {"cell": {"a": 4.824, "c": 7.982}, "sites": [["Ti", "4f", "1/3", "2/3", 0.0643], ["Fe", "6h", 0.8281, 0.6562, 0.25], ["Ge", "2a", 0, 0, 0]], "relaxed_in": "r²SCAN", "before_relaxation": {"source": "a calculated one from the Alexandria database", "space_group": "P6_3/mmc", "cell": {"a": 4.828, "c": 7.866}, "sites": [["Ti", "4f", "1/3", "2/3", 0.0655], ["Fe", "6h", 0.8268, 0.6536, 0.25], ["Ge", "2a", 0, 0, 0]]}}, "notes_on_the_results": {"notes": ["The TiFe₂ in the mixture lies 7 meV per atom below a measured form, which is in space group P6_3/mmc (COD 1539904).", "The relaxed crystal is itself among the listed phases, one built by analogy with a form of Zr₂Fe₃Ge."]}, "run_times": {"relaxation_and_ground_state": ["The learned potential PET-OMat, first guess at the structure, which DFT may not use (12 atoms): 8 s on 4 vCPUs (Intel Xeon).", "r²SCAN single point, 3 runs (12 atoms, spin-polarised): from 23 s (75 k-points) to 48 s (320 k-points, light settings) on 4 vCPUs (AMD EPYC), summing to 1.9 min.", "r²SCAN single point (12 atoms, 320 k-points, spin-polarised, light settings): 3.2 min on 16 vCPUs (AMD EPYC).", "r²SCAN relaxation, 2 runs (12 atoms, 320 k-points, spin-polarised, 6 steps): 15 to 54 s each on 16 vCPUs (AMD EPYC).", "r²SCAN single point, 18 runs (12 atoms, 320 k-points, light settings): from 18 s to 62 s (spin-polarised) on 4 vCPUs, summing to 9.8 min.", "r²SCAN single point, 52 runs (spin-polarised): from 11 s to 2.2 min (both of those: 12 atoms, 320 k-points, light settings) on 16 vCPUs (AMD EPYC), summing to 29 min.", "r²SCAN single point with band energies (12 atoms, 700 k-points, bands at 138 k-points, spin-polarised): 23 s on 16 vCPUs (AMD EPYC).", "Together these used 9.7 vCPU-hours."]}}